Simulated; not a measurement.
{"formula": "Ag2TiF6", "space_group": "P4_2/mnm", "property": "electric field gradients and quadrupole couplings", "method": {"name": "r²SCAN", "program": "dft", "known_error": "In our tests on 74 crystals, 83 quadrupole couplings of various elements lay typically 10% from the measured ones, and within 25% four times in five, though small ones can be far off."}, "notes": ["The gradients are for atoms at rest. Vzz is the tensor's principal value of largest size. A coupling is the size of eQVzz/h, for the isotope's tabulated quadrupole moment Q (Stone, IAEA, INDC(NDS)-0833, 2021). A site's number counts its element's sites in the structure's order.", "The remaining notes are on the crystal's structure and ground state.", "r²SCAN puts Cu's and Ag's filled d levels too high, so such a compound's gap is typically 1 to 2 eV too narrow, and can close."], "caution": "Some of these results are doubtful; see the notes after them.", "values": {"sites": {"Ag": {"Vzz_1e21_V_per_m2": -2.24, "asymmetry": 0.73}, "Ti": {"Vzz_1e21_V_per_m2": 1.15, "asymmetry": 0.24, "Vzz_axis": "at right angles to c", "isotope": "49Ti", "quadrupole_coupling_size_MHz": 6.87, "highest_NQR_line_MHz": 1.46}, "F1": {"Vzz_1e21_V_per_m2": 5.96, "asymmetry": 0.6}, "F2": {"Vzz_1e21_V_per_m2": 5.38, "asymmetry": 0.85}}}, "structure": {"cell": {"a": 5.188, "c": 10.321}, "sites": [["Ag", "4e", 0, 0, 0.3406], ["Ti", "2a", 0, 0, 0], ["F", "4f", 0.2548, 0.2548, 0], ["F", "8j", 0.3226, 0.3226, 0.3683]], "relaxed_in": "r²SCAN", "starting_structure": "a calculated one from the Alexandria database"}, "ground_state": {"method": "r²SCAN", "program": "dft", "energy_above_hull_meV_per_atom": 11, "magnetic_order": "none"}, "notes_on_the_results": {"notes": ["Where the asymmetry is near 1, Vzz's sign and axis say little.", "The remaining notes are on the crystal's structure and ground state.", "The crystal lies 11 meV per atom above another structure of this formula, one built by analogy with a form of Li₂HfF₆, in space group P-31m."]}, "run_times": {"this_property": ["r²SCAN single point with electric field gradients (18 atoms, 150 k-points): 11 s on 4 vCPUs (AMD EPYC)."]}}